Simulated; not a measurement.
{"formula": "SmPtSn", "space_group": "P-62m", "property": "phonon-limited electrical resistivity", "method": {"name": "Harmonic phonons and their coupling to the electrons by linear response in r²SCAN, without spin–orbit coupling, and then the Boltzmann equation, whose result our own script scales to the converged plasma energy", "program": "our DFT code", "known_error": "In our tests it gave 0.35 to 1.6 times the measured resistivities of 37 compounds, and typically 0.85 times, but no crystal in those tests has 4f moments."}, "notes": ["The mesh of phonons stands for a supercell 12 Å wide. The electrons' smearing of 0.4 eV, with which the phonons were calculated, can hide a weak charge-density wave. For the sums over the Fermi surface, the phonons and their coupling were interpolated onto a much denser mesh.", "The resistivity that is given without an axis is the inverse of the conductivity's mean over directions, the mean free path is a mean too, and the plasma energy a root mean square.", "The 4f moments of Sm, which would scatter the carriers too, are left out. Spin–orbit coupling is left out, which may matter with Pt.", "In our tests on 20 superconductors, λ in r²SCAN was typically 1.5 times the value inferred from experiment.", "The remaining notes are on the crystal's structure and ground state.", "Sm is calculated as trivalent, with its 4f electrons held in the core, so their moment and levels are left out. Its PAW file is pslibrary's, regenerated with an added f projector that was set by agreement with VASP.", "The ground state's values with spin–orbit coupling are our DFT code's without it, plus the changes that VASP finds in r²SCAN, since our DFT code can't add it with our PAW files that hold 4f electrons in the core."], "caution": "Some of these results are doubtful; see the notes after them.", "values": {"resistivity_300K_microohm_cm": 36, "resistivity_by_axis_300K_microohm_cm": {"a": 48, "c": 24}, "resistivity_rise_300K_percent_per_K": 0.34, "resistivity_77K_microohm_cm": 7.4, "resistivity_of_8nm_wire_along_best_of_three_axes_300K_microohm_cm": 34, "current_weighted_mean_free_path_300K_nm": 11, "drude_lifetime_300K_fs": 19, "electronic_thermal_conductivity_by_wiedemann_franz_300K_W_per_m_K": 21, "plasma_energy_eV": 2.7, "plasma_energy_by_axis_eV": {"a": 2.1, "c": 3.5}, "root_mean_square_fermi_speed_1e6_m_per_s": 0.46, "states_of_both_spins_at_fermi_level_per_eV_per_atom": 0.29, "electron_phonon_coupling_lambda": 0.2, "transport_electron_phonon_coupling": 0.23, "phonon_energy_below_which_half_of_the_transport_coupling_lies_meV": 10, "phonon_energy_below_which_half_of_the_resistivity_at_77K_lies_meV": 9.9}, "structure": {"cell": {"a": 7.547, "c": 4.083}, "sites": [["Sm", "3f", 0.4083, 0, 0], ["Pt", "1a", 0, 0, 0], ["Pt", "2d", "1/3", "2/3", 0.5], ["Sn", "3g", 0.7449, 0, 0.5]], "relaxed_in": "r²SCAN", "starting_structure": "a calculated one from the Materials Project"}, "ground_state": {"method": "r²SCAN", "program": "our DFT code", "energy_above_hull_meV_per_atom": 0, "magnetic_order_without_4f_moments": "none"}, "notes_on_the_results": {"notes": ["In μΩ cm, the resistivity is 1207 times the transport coupling, λ_tr, over the square of the plasma energy in eV, times 0.98 for how fully 300 K excites the phonons, and times 0.95 for the rest: the current favours the states that scatter least, and the bands change within kT of the Fermi level. The rise with temperature and the value at 77 K are by Ziman's formula, which at 77 K lay 10 to 80% above the full Boltzmann equation in our tests.", "The wire is a square one along c, the best of three directions at right angles, whose walls scatter every electron diffusely. Wires in other directions may differ: in our two tests on cubic metals, they gave up to 7% more in NiAl, and about twice as much in ReO₃.", "The mean free path isn't scaled to the converged plasma energy, and its convergence with the mesh for the Fermi surface wasn't checked. With an eighth of the points on the mesh for the Fermi surface, the resistivity comes out within 1%, and the wire's differs by under 1%. The full mesh's density of states is within 3% of the converged one. The phonons' own mesh wasn't refined. At q = (0, 0, 0.5) and q = (0.5, 0, 0.5) in the reciprocal axes of the cell that is given, where a distortion would double the primitive cell, the phonons are merely interpolated, so an instability there could be missed."]}, "run_times": {"this_property": ["Our DFT code, r²SCAN single point, 2 runs (9 atoms): 16 s (54 k-points) and 49 s (588 k-points) on 4 vCPUs (Intel Xeon).", "Our DFT code, r²SCAN relaxation (9 atoms, 225 k-points, 2 steps): 28 s on 4 vCPUs (Intel Xeon).", "Our DFT code, r²SCAN DFPT electron–phonon coupling with its ground state, Boltzmann resistivity and Eliashberg equations (9 atoms, 324 k-points, 12-point q-mesh, 6,144-point fine k- and q-mesh): 13 min on 60 vCPUs (Intel Xeon).", "Together these used 13 vCPU-hours."]}}